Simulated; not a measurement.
{"formula": "Rb2AgBiCl6", "space_group": "I4/m", "property": "refractive index and optical absorption", "method": {"name": "r²SCAN with spin–orbit coupling, by independent particles, with the shift that would give HSE06's gap without the coupling, and without excitons, local fields or phonons", "program": "dft", "known_error": "In our tests it missed 15 measured gaps of compounds of Tl, Pb or Bi by 0.4 eV on average, mostly too low, and eight refractive indices were 4% too high."}, "notes": ["Each transition is smeared by 0.1 eV, which limits how well an onset is placed.", "The remaining notes are on the crystal's structure and ground state.", "r²SCAN+rVV10 puts Cu's and Ag's filled d levels too high, so such a compound's gap is typically 1 to 2 eV too narrow, and can close.", "With spin–orbit coupling a gap in r²SCAN+rVV10 is usually too narrow, so it needn't be nearer the real one than the gap without."], "structure": {"cell": {"a": 7.328, "c": 10.938}, "sites": [["Rb", "4d", 0, 0.5, 0.25], ["Ag", "2a", 0, 0, 0], ["Bi", "2b", 0, 0, 0.5], ["Cl", "4e", 0, 0, 0.252], ["Cl", "8h", 0.1827, 0.3126, 0]], "relaxed_in": "r²SCAN+rVV10", "starting_structure": "a calculated one from the Open Quantum Materials Database"}, "values": {"refractive_index_at_long_wavelengths": 1.99, "electronic_permittivity": 3.96, "refractive_index_at_589_nm": 2.13, "refractive_index_at_589_nm_by_polarisation": {"across c": 2.12, "along c": 2.15}, "birefringence_at_long_wavelengths": 0.025, "birefringence_at_589_nm": 0.035, "abbe_number": 7.2, "onset_of_direct_absorption_at_1_per_μm_eV": 2.93, "onset_above_band_gap_eV": 0.37, "onset_of_direct_absorption_at_10_per_μm_eV": 3.06, "direct_absorption_at_589_nm_per_μm": 0, "efficiency_of_an_ideal_solar_cell_0.5_μm_thick_by_direct_absorption_percent": 4.6}, "ground_state": {"method": "r²SCAN+rVV10", "program": "dft", "energy_above_hull_meV_per_atom": 12, "magnetic_order": "none"}, "notes_on_the_results": {"notes": ["Every transition is moved up by 0.71 eV, which without the coupling would make the least direct gap 3.96 eV, as in HSE06. The coupling narrows r²SCAN's least direct gap by 1.03 eV, to 2.22 eV, which the shift makes 2.93 eV. It narrows r²SCAN's band gap by 0.59 eV, and the same change turns the 3.16 eV in HSE06 into 2.56 eV.", "Up to 10 eV, the mean ε₂, smoothed by 0.1 eV, has peaks of 4.1 at 3.5 eV, 4.7 at 5.1 eV and 2.5 at 6.6 eV.", "Sunlight (AM1.5G) offers 5.5 mA/cm² above the band gap of 2.56 eV, of which a film 500 nm thick on a mirror, with no reflection at its front, absorbs 2.2 by direct transitions. With only the radiative loss of a perfect absorber with that gap, a film's efficiency would be 4.6%. With so indirect a gap a real film also absorbs with a phonon's help, as silicon does, and could be far more efficient.", "Without the coupling, by the same functional and shift, absorption would reach 1 per μm at 3.96 eV, which is 0.80 eV above its band gap of 3.16 eV; the index at 589 nm would be 2.01; the Abbe number would be 15.3; a film's efficiency would be 0.0%.", "The remaining notes are on the crystal's structure and ground state.", "The crystal's relaxation began in space group P-1 with 10 atoms in the primitive cell, and ended within 0.03 Å of the higher symmetry of space group I4/m."]}, "run_times": {"this_property": ["r²SCAN single point (10 atoms, 36 k-points): 11 s on 4 vCPUs (Intel Xeon).", "r²SCAN single point (10 atoms, 5×5×5 k-mesh): 8 s on 16 vCPUs (AMD EPYC).", "r²SCAN single point with band energies, 2 runs (10 atoms, 36 k-points): 7 s (bands at 57 k-points) and 8 s (bands at 114 k-points) on 16 vCPUs (AMD EPYC).", "HSE06 single point with band energies (10 atoms, 36 k-points, bands at 7 k-points): 27 s on 16 vCPUs (Intel Xeon).", "r²SCAN+SOC single point with band energies (10 atoms, 36 k-points, with a search for the band edges over many further k-points): 22 s on 16 vCPUs (Intel Xeon).", "r²SCAN+SOC single point with independent-particle optics (10 atoms, 4×4×4 k-mesh, 8×8×8 k-mesh for the optics, 200 bands): 8.5 min on 16 vCPUs (Intel Xeon).", "r²SCAN single point with independent-particle optics (10 atoms, 4×4×4 k-mesh, 8×8×8 k-mesh for the optics, 100 bands): 25 s on 16 vCPUs (AMD EPYC).", "r²SCAN single point with independent-particle optics (10 atoms, 4×4×4 k-mesh, 100 bands, k·p interpolation between the k-points): 91 s on 4 vCPUs (Intel Xeon).", "Together these used 2.8 vCPU-hours."]}}